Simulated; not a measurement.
{"formula": "CsTlHgCl6", "space_group": "P312", "property": "spin–orbit splittings at the band edges", "method": {"name": "r²SCAN with spin–orbit coupling", "program": "dft", "known_error": "In our tests on 11 semiconductors with no atom heavier than tellurium, r²SCAN's split-off energies were typically 5% under the measured ones (in Carrier and Wei, arXiv:cond-mat/0403409), while its gaps are usually too narrow, and its spin splittings have had only one test against measurement (Sakano et al., arXiv:1205.3005)."}, "notes": ["The bands, and so the gap, were made self-consistent with spin–orbit coupling, with no atom moved.", "Coordinates of k are in the reciprocal axes of the conventional cell.", "The remaining notes are on the crystal's structure and ground state.", "The gap of a halide in r²SCAN+rVV10 is typically 25 to 35% too narrow, by our tests."], "structure": {"cell": {"a": 6.805, "c": 7.693}, "sites": [["Cs", "1a", 0, 0, 0], ["Tl", "1d", "1/3", "2/3", 0.5], ["Hg", "1f", "2/3", "1/3", 0.5], ["Cl", "6l", 0.0076, 0.3736, 0.3021]], "relaxed_in": "r²SCAN+rVV10", "starting_structure": "a calculated one from the Alexandria database"}, "values": {"r²SCAN_gap_without_the_coupling_eV": 2.57, "r²SCAN_gap_with_the_coupling_eV": 2.55, "valence_top_at": "near k = (0.67, −0.33, 0.17)", "conduction_bottom_at": "Γ", "valence_spin_splitting_meV": 3, "conduction_spin_splitting_meV": 0, "conduction_spin_splitting_coefficient_α_eV_Å": "under 0.05"}, "ground_state": {"method": "r²SCAN+rVV10", "program": "dft", "energy_above_hull_meV_per_atom": 48, "magnetic_order": "none"}, "notes_on_the_results": {"notes": ["Without the coupling, neither edge is a threefold level that lies clear of the other bands, so no split-off energy is given.", "Spins at the valence edge: the band's two branches lie 2.6 meV apart. The edge is a valley away from the k-points at which time reversal makes them meet, so it has no linear coefficient.", "Spins at the conduction edge: the band's two branches lie within 1 meV of each other. Near Γ they have no splitting that is linear in k, or one with a coefficient under 0.05 eV Å. The fit gives about 0.007, which is too small to be resolved here."]}, "run_times": {"this_property": ["r²SCAN single point, 2 runs (9 atoms): 8 s (48 k-points) and 16 s (150 k-points) on 4 vCPUs (Intel Xeon).", "r²SCAN single point with band energies, 2 runs (9 atoms, 48 k-points): 10 s (bands at 17 k-points) and 12 s (bands at 34 k-points) on 4 vCPUs (Intel Xeon).", "r²SCAN+SOC single point with band energies (9 atoms, 48 k-points, with a search for the band edges over many further k-points): 20 s on 16 vCPUs (Intel Xeon).", "Together these used 8.4 vCPU-minutes."]}}